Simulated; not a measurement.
{"formula": "K2NpSnS4", "space_group": "P2/m", "property": "electric field gradients and quadrupole couplings", "method": {"name": "r²SCAN+rVV10", "program": "dft", "known_error": "In our tests on 74 crystals, none a known magnet or with a U, 83 quadrupole couplings lay typically 10% from the measured ones, but small ones can be far off, and in four salts with nearly degenerate d orbitals Fe's Mössbauer splittings were mostly 1.6 to 3 times too large."}, "notes": ["The gradients are for atoms at rest. Vzz is the tensor's principal value of largest size. A coupling is the size of eQVzz/h, for the isotope's tabulated quadrupole moment Q (Stone, IAEA, INDC(NDS)-0833, 2021). A site's number counts its element's sites in the structure's order.", "Spin–orbit coupling is left out, which can move the gradients at and beside Np and Sn. In our tests it moved some heavy elements' by next to nothing, and Bi's in Bi₂Se₃ by over half.", "The gradients are those of the magnetic state, whose order, uneven filling of the orbitals or slight distortion can give a site a gradient or an asymmetry that the structure's symmetry forbids. Where it makes a site's atoms differ, the largest is given. An NQR line leaves out the hyperfine field of that order, which would split it.", "The remaining notes are on the crystal's structure and ground state.", "A partly filled 5f shell has several states in r²SCAN, and a calculation can end in one that is up to 0.1 eV per atom above the lowest, with another gap and another ranking of the magnetic orders.", "The ground state's moments on neptunium are the spins alone, without the orbital moments that spin–orbit coupling brings. The real moments on neptunium, and their order, may be quite different, or they may vanish.", "r²SCAN puts the filled 5f levels of neptunium too high and the empty ones too low, so the real gap may be much wider than r²SCAN's.", "r²SCAN+rVV10 can choose the wrong magnetic order, or give one to a crystal that really has none."], "structure": {"cell": {"a": 7.258, "b": 4.107, "c": 7.493, "beta": 107.78}, "sites": [["K", "1a", 0, 0, 0], ["K", "1e", 0.5, 0.5, 0], ["Np", "1f", 0, 0.5, 0.5], ["Sn", "1g", 0.5, 0, 0.5], ["S", "2m", 0.2217, 0, 0.7033], ["S", "2n", 0.2433, 0.5, 0.2955]], "relaxed_in": "r²SCAN+rVV10", "starting_structure": "a calculated one from the Alexandria database"}, "values": {"sites": {"K1": {"Vzz_1e21_V_per_m2": -1.78, "asymmetry": 0.31, "Vzz_axis": "at 44° to its shortest bond (to S)", "isotope": "39K", "quadrupole_coupling_size_MHz": 2.6, "highest_NQR_line_MHz": 1.32}, "K2": {"Vzz_1e21_V_per_m2": -1.19, "asymmetry": 0.35, "Vzz_axis": "at 43° to its shortest bond (to S)", "isotope": "39K", "quadrupole_coupling_size_MHz": 1.73, "highest_NQR_line_MHz": 0.882}, "Np": {"Vzz_1e21_V_per_m2": null}, "Sn": {"Vzz_1e21_V_per_m2": 1.5, "asymmetry": 0.31}, "S1": {"Vzz_1e21_V_per_m2": 3.0, "asymmetry": 0.26, "isotope": "33S", "quadrupole_coupling_size_MHz": 5.04, "highest_NQR_line_MHz": 2.55}, "S2": {"Vzz_1e21_V_per_m2": -3.21, "asymmetry": 0.03, "isotope": "33S", "quadrupole_coupling_size_MHz": 5.38, "highest_NQR_line_MHz": 2.69}}}, "ground_state": {"method": "r²SCAN+rVV10", "program": "dft", "energy_above_hull_meV_per_atom": 13, "magnetic_order": "antiferromagnetic"}, "notes_on_the_results": {"notes": ["In 10²¹ V/m², Vzz comes out as +16.9 (asymmetry 0.58) at Np. That isn't given as a value, since the f shell may be partly filled, and this calculation can't be relied on for which of its orbitals are filled."]}, "run_times": {"this_property": ["r²SCAN+rVV10 single point with electric field gradients (16 atoms, 100 k-points, spin-polarised): 77 s on 16 vCPUs (Intel Xeon)."]}}